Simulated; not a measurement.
{"formula": "Sn3GeTe4", "space_group": "P4/mmm", "property": "electric field gradients and quadrupole couplings", "method": {"name": "r²SCAN+rVV10", "program": "dft", "known_error": "In our tests on 74 crystals, 83 quadrupole couplings of various elements lay typically 10% from the measured ones, and within 25% four times in five, though small ones can be far off."}, "notes": ["The gradients are for atoms at rest. Vzz is the tensor's principal value of largest size. A coupling is the size of eQVzz/h, for the isotope's tabulated quadrupole moment Q (Stone, IAEA, INDC(NDS)-0833, 2021). A site's number counts its element's sites in the structure's order.", "Spin–orbit coupling is left out, which can move the gradients at and beside Sn and Te. In our tests it moved some heavy elements' by next to nothing, and Bi's in Bi₂Se₃ by over half."], "caution": "The crystal's structure or ground state is in some doubt; see the notes after the results.", "values": {"sites": {"Sn1": {"Vzz_1e21_V_per_m2": 2.44, "asymmetry": 0.0}, "Sn2": {"Vzz_1e21_V_per_m2": -0.53, "asymmetry": 0.0}, "Ge": {"Vzz_1e21_V_per_m2": -1.88, "asymmetry": 0.0, "Vzz_axis": "along c (towards a neighbouring Te)", "isotope": "73Ge", "quadrupole_coupling_size_MHz": 8.9, "highest_NQR_line_MHz": 1.48}, "Te1": {"Vzz_1e21_V_per_m2": -0.94, "asymmetry": 0.0}, "Te2": {"Vzz_1e21_V_per_m2": -2.0, "asymmetry": 0.0}, "Te3": {"Vzz_1e21_V_per_m2": 1.32, "asymmetry": 0.0}}}, "structure": {"cell": {"a": 4.416, "c": 12.463}, "sites": [["Sn", "1a", 0, 0, 0], ["Sn", "2h", 0.5, 0.5, 0.2531], ["Ge", "1b", 0, 0, 0.5], ["Te", "1c", 0.5, 0.5, 0], ["Te", "1d", 0.5, 0.5, 0.5], ["Te", "2g", 0, 0, 0.2581]], "relaxed_in": "r²SCAN+rVV10", "starting_structure": "a calculated one from the Alexandria database"}, "ground_state": {"method": "r²SCAN+rVV10", "program": "dft", "energy_above_hull_meV_per_atom": 31, "magnetic_order": "none"}, "notes_on_the_results": {"notes": ["By Löwdin's projections, Ge's p orbital along the axis of Vzz holds 0.71 electrons, and the two across it 0.69 each on average. These counts move charge from anions to cations, so they compare only between sites with like neighbours, and to about 0.03 electron. In our tests an imbalance of under 0.2 electron followed the gradient poorly.", "At Sn1, Sn2, Te1, Te2 and Te3, a coarser mesh of k-points may change the gradient by up to a quarter, or by 0.04 × 10²¹ V/m² where it is small.", "The remaining notes are on the crystal's structure and ground state.", "The ground state's bands, in r²SCAN+rVV10, touch or overlap only slightly, and that functional can close a real gap."]}, "run_times": {"this_property": ["r²SCAN+rVV10 single point with electric field gradients, 2 runs (8 atoms): 8 s (1,690 k-points) and 11 s (768 k-points) on 16 vCPUs (AMD EPYC).", "r²SCAN+rVV10 single point (8 atoms, 384 k-points): 23 s on 4 vCPUs (AMD EPYC).", "Together these used 6.6 vCPU-minutes."]}}